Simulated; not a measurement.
{"formula": "C17H17ClN2O3", "space_group": "P-1", "property": "point defect", "of": {"defect": "O vacancy", "site": ["O", "2i", 0.3586, 0.0965, 0.6526]}, "method": {"name": "HSE06 supercell at one k-point, with the atoms held where r²SCAN+rVV10 left them after a search in PBEsol, and corrected for its size", "program": "VASP 6.6.1, with our DFT code for the band gap and the permittivities, and pydefect 0.10.1 for the correction", "known_error": "Seven anion vacancies' levels were 0.5 eV from measured ones on average."}, "notes": ["Charges from +2 to −2 were calculated, in a supercell of 160 atoms whose images lie 10.7 Å apart. There, at one mean-value k-point, away from Γ, VASP relaxed 16 defect structures with PBEsol, and then, with r²SCAN+rVV10, the best at each charge that the defect held. A relaxation stops, often at its first step in the second functional, once it is predicted to gain under 4 meV more in the first or 8 meV in the second, and that gain is counted. One that runs out of steps may have up to 50 meV left. The size correction (after Kumagai and Oba) uses a static permittivity of 3.1 to 3.6 by axis. Of three sites it is on the one that is lowest at a charge of 0, by 0.61 and 2.77 eV in PBEsol. Its other charges were started only there, and on another site its levels may differ.", "Only the nearest neighbours are listed, so longer bonds may be left out.", "The remaining notes are on the crystal's structure and ground state.", "In a crystal of molecules, the gap in r²SCAN+rVV10 was typically 35 to 45% narrower than by G₀W₀ in our tests."], "caution": "Some of these results are doubtful; see the notes after them.", "values": {"host_band_gap_eV": 3.48, "stable_charges": [0, -1], "transition_levels": [{"charges": "0/-1", "above_valence_band_eV": 3.13, "below_conduction_band_eV": 0.35}]}, "structure": {"cell": {"a": 8.297, "b": 9.509, "c": 11.107, "alpha": 112.41, "beta": 97.36, "gamma": 106.4}, "sites": [["C", "2i", 0.0124, 0.4633, 0.2704], ["C", "2i", 0.1009, 0.9589, 0.3169], ["C", "2i", 0.0781, 0.1029, 0.6707], ["C", "2i", 0.1038, 0.5289, 0.8399], ["C", "2i", 0.1259, 0.2681, 0.6715], ["C", "2i", 0.1493, 0.6498, 0.9719], ["C", "2i", 0.1649, 0.3999, 0.8151], ["C", "2i", 0.1788, 0.8751, 0.6742], ["C", "2i", 0.1951, 0.0293, 0.665], ["C", "2i", 0.2527, 0.6448, 0.0776], ["C", "2i", 0.3127, 0.2299, 0.1803], ["C", "2i", 0.3006, 0.1063, 0.235], ["C", "2i", 0.2668, 0.3942, 0.922], ["C", "2i", 0.2786, 0.2976, 0.611], ["C", "2i", 0.311, 0.5158, 0.0527], ["C", "2i", 0.307, 0.4174, 0.5648], ["C", "2i", 0.3934, 0.2189, 0.6141], ["H", "2i", 0.0132, 0.2681, 0.6091], ["H", "2i", 0.0404, 0.3517, 0.2312], ["H", "2i", 0.0449, 0.533, 0.6456], ["H", "2i", 0.045, 0.8035, 0.661], ["H", "2i", 0.1001, 0.7486, 0.9914], ["H", "2i", 0.1368, 0.5654, 0.3114], ["H", "2i", 0.2083, 0.1826, 0.0887], ["H", "2i", 0.2378, 0.8042, 0.604], ["H", "2i", 0.3079, 0.3419, 0.2556], ["H", "2i", 0.2855, 0.7403, 0.179], ["H", "2i", 0.3148, 0.9961, 0.1647], ["H", "2i", 0.3139, 0.2943, 0.9033], ["H", "2i", 0.3976, 0.155, 0.3307], ["H", "2i", 0.4372, 0.2593, 0.155], ["H", "2i", 0.3915, 0.5101, 0.1343], ["H", "2i", 0.3867, 0.8263, 0.4136], ["H", "2i", 0.4094, 0.666, 0.4484], ["O", "2i", 0.1271, 0.0579, 0.2573], ["O", "2i", 0.2137, 0.9141, 0.3545], ["O", "2i", 0.3586, 0.0965, 0.6526], ["N", "2i", 0.3212, 0.5173, 0.5265], ["N", "2i", 0.4555, 0.755, 0.4183], ["Cl", "2i", 0.3004, 0.9232, 0.8412]], "relaxed_in": "r²SCAN+rVV10", "starting_structure": "a measured one from the Crystallography Open Database"}, "ground_state": {"method": "r²SCAN+rVV10", "program": "our DFT code", "energy_above_hull_meV_per_atom": 246, "magnetic_order": "none"}, "notes_on_the_results": {"notes": ["VASP then ran HSE06 on three of the defect's structures and on the perfect cell, with the atoms held. Those are the states that were stable in r²SCAN or might become so, and the hybrid hasn't tested any other charge. The valence-band top is the perfect cell's highest level, moved by r²SCAN's step from its k-point to the true top, and the gap of 3.5 eV is HSE06's by our DFT code.", "As the Fermi level rises through the gap, the defect's charge goes from 0 to −1. (0/−1) lies 3.13 eV above the valence-band top and 0.35 eV below the conduction-band bottom. No positive state was found to be stable in the gap.", "Counting from the valence-band top, the study from r²SCAN+rVV10's energies, in the same gap, has (0/−1) at 2.90 eV; (−1/−2) at 3.45 eV.", "At a charge of 0, one H atom nearby moves 1.0 Å towards the site, and then has 1 C at 1.09 Å, while 4 other H atoms move 0.6 to 0.8 Å towards the site, and two C have formed a bond of 1.49 Å. At a charge of −1, with one unpaired electron and 51% of the atoms' spin on two C and one O, one H atom nearby moves 1.1 Å towards the site, and then has 1 C at 1.09 Å, while 5 other H atoms move 0.5 to 0.8 Å towards the site, and two C have formed a bond of 1.45 Å.", "In the study in r²SCAN, the last electron at a charge of −1 is bound hardly more deeply, if at all, than one that traps itself in the perfect crystal, which gains 0.84 eV with its self-interaction avoided. So it may belong or pass to the host, and that charge may not be stable. HSE06 often makes so wide a gap too narrow, by a few tenths of an eV or, in the widest, by over 2 eV, so levels may lie further from one edge or both than is given, and one just inside the true gap may be missed.", "The remaining notes are on the crystal's structure and ground state.", "The crystal's relaxation moved far from the starting structure.", "Its volume ends 8% smaller than in the measured structure from which it began. The calculation leaves out thermal and zero-point expansion."]}, "run_times": {"this_property": ["Our DFT code, r²SCAN single point, 2 runs (80 atoms): 20 s (60 k-points) and 29 s (12 k-points) on 16 vCPUs.", "Our DFT code, r²SCAN single point with band energies, 3 runs (80 atoms): from 35 s (12 k-points, bands at 81 k-points) to 62 s (12 k-points, bands at 70 k-points) on 16 vCPUs, summing to 2.5 min.", "Our DFT code, HSE06 single point with band energies (80 atoms, 12 k-points, bands at 4 k-points): 6.3 min on 32 vCPUs (Intel Xeon).", "Our DFT code, r²SCAN DFPT Γ-point phonons, permittivity and Born charges with their ground state (80 atoms, 36 k-points, further k-points of its own for the field's response): 36 min on 16 vCPUs (Intel Xeon).", "pydefect, finite-size charge corrections, 15 runs: 2 to 3 s each on 4 vCPUs (AMD EPYC), summing to 34 s.", "Its runs, timed or not, include those on the perfect crystal, and the semilocal search for the defect's structures."]}}